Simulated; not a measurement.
{"formula": "K2Hg2Bi", "space_group": "Immm", "property": "optical response and colour of a metal", "method": {"name": "r²SCAN+rVV10", "program": "dft", "known_error": "In our tests on 21 metals, its reflectance near 633 nm missed the measured one by 4 percentage points in the median, but by 19 to 28 in copper, TiN and AuAl₂, and in an earlier test by 38 in VN."}, "notes": ["The spectrum is that of independent particles, without local fields or spin–orbit coupling. The free electrons' damping isn't calculated, but taken as 0.1 eV. The transitions between bands are smeared by 0.1 eV, and their lifetimes, which would smooth peaks and dips, are left out.", "A reflectance is a flat surface's at normal incidence, and the colour is that of its mirror reflection in daylight. They and ε are means over polarisations. The film is free-standing and has that mean ε, and the sunlight is AM1.5G. The sphere is far smaller than the wavelength, and a value for a range is a mean over photon energy.", "The lowest plasmon is taken as the first energy at which ε₁ rises through zero with an ε₂ under 2, or under 5 if that zero is sharp. The strongest peak of energy loss can lie far higher."], "structure": {"cell": {"a": 5.103, "b": 6.783, "c": 9.646}, "sites": [["K", "4i", 0, 0, 0.2999], ["Hg", "4g", 0, 0.2757, 0], ["Bi", "2b", 0, 0.5, 0.5]], "relaxed_in": "r²SCAN+rVV10", "starting_structure": "a calculated one from the Alexandria database"}, "values": {"unscreened_plasma_energy_of_free_electrons_eV": 4.02, "least_unscreened_plasma_energy_over_polarisations_eV": 0.45, "polarisation_of_plasmon_and_onset": "along b", "lowest_plasmon_eV": 7.33, "interband_onset_eV": null, "reflectance_percent": {"450 nm": 48, "550 nm": 55, "633 nm": 50, "650 nm": 48}, "permittivity_at_633_nm": {"ε1": 9.3, "ε2": 23}, "interband_ε2": {"0.5 eV": 0.86, "0.75 eV": 1.5, "1 eV": 3.1, "1.25 eV": 4.7, "1.5 eV": 5.8, "2 eV": 23, "3 eV": 9.4, "5 eV": 2.1}, "colour_CIELAB": {"L*": 78, "a*": -4, "b*": 5, "C*": 7}, "sunlight_absorbed_by_an_opaque_piece_percent": 52, "daylight_through_a_10_nm_film_percent": 24, "width_of_hyperbolic_range_eV": 1.75, "absorption_of_a_small_sphere_in_water_um2_per_um3": {"400 to 700 nm": 18, "700 to 1350 nm": 7.8}, "mean_interband_ε2_from_800_to_2500_nm": 3.3}, "ground_state": {"method": "r²SCAN+rVV10", "program": "dft", "energy_above_hull_meV_per_atom": 13, "magnetic_order": "none"}, "notes_on_the_results": {"notes": ["The free electrons' plasma energy is 4.02 eV (4.7 along a, 5.2 along b and 0.4 along c). The plasmon is given for light polarised along b, where the crystal conducts best. That polarisation's ε₁ first rises through zero at 1.42 eV, but with an ε₂ of 5.5 that is too damped to count as a plasmon. The lowest zero that is sharp, or has little loss, is the plasmon at 7.33 eV. By axis, the lowest plasmons are: 7.02 eV (a zero at 1.04 eV is too damped) along a, 7.33 eV (a zero at 1.42 eV is too damped) along b and none under 8 eV (a zero at 2.70 eV is too damped) along c.", "Up to 8 eV, the mean ε₂ of the transitions between bands has local peaks of 23 at 2.0 eV and 4.0 at 6.4 eV. For light polarised along b, the ε₂ of the transitions between bands is already over 1 at 0.3 eV, the lowest energy that is looked at, so no onset is given. But it falls under 1 higher up. Counting only energies below 5 eV, it stays there longest from 0.46 eV, and that stretch ends at 0.67 eV. A clear window, in which it stays under 1 just above the plasmon, is looked for only where the plasmon lies under 5 eV.", "At 633 nm, by axis, ε is 9.8 + 35i along a, 7.9 + 12i along b and 10 + 22i along c. Depending on the polarisation, it reflects 59% along a, 39% along b and 51% along c, a contrast of 20 points.", "Between 0.5 and 5 eV, a small sphere of it in water absorbs with its most prominent peak at 4.68 eV, where its cross-section for each volume is 144 μm² per μm³ and ε is −3.0 + 1.6i for the polarisation that absorbs most. The sphere's plasmon needs ε₁ near −3.5 and a small ε₂.", "From 3.62 eV to 5.37 eV the crystal is hyperbolic: ε₁ is negative for one polarisation and positive for another, and in both larger in size than ε₂. The loss matters least at 4.72 eV, where ε is −2.8 + 1.6i along a, −2.5 + 3.3i along b and 4.0 + 2.2i along c. Its lower end is set by the positive ε₁, and just beyond it ε is 1.7 + 1.8i along c. Its upper end is set by the negative ε₁, and just beyond it ε is −1.1 + 1.1i along a. The next widest such range is from 0.30 to 1.20 eV.", "The remaining notes are on the crystal's structure and ground state.", "Spin–orbit coupling takes the ground state's density of states at the Fermi level from 0.27 to 0.38 per eV per atom."]}, "run_times": {"this_property": ["r²SCAN+rVV10 single point with independent-particle optics (5 atoms, 432 k-points, 82 bands, k·p interpolation between the k-points): 91 s on 4 vCPUs (Intel Xeon)."]}}